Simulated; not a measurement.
{"step": "MoO2Br2* → MoOBr2* + O*", "covered_by": "CO*, 8 in the cell, or 7.2 a nm²", "face": "Mo(321)", "about": "Part of a network of reactions for the thermal atomic layer deposition of Mo on itself. The slab was cut from the crystal at rev-vdW-DF2's lattice (a = 3.149 Å), and is 8.2 Å thick, with its lowest 45% of atoms held. It has narrow (110) terraces, between close-packed steps. In rev-vdW-DF2's tests of this slab with Cl, CO and an adatom, a finer k-mesh than the energies' moved an energy of adsorption by up to 0.02 eV (0.9%), a wider cell (where the site was the same) by 0.010 eV (0.5%), and more held layers by 0.007 eV (0.4%), where the percentages are of those energies' mean size.", "method": "Plane-wave PAW DFT in our DFT code. rev-vdW-DF2 made the structures and vibrations, from starts that learned potentials proposed, and r²SCAN+rVV10, optB88-vdW and RPBE are single points on those structures. optB88-vdW is close kin to rev-vdW-DF2, so their agreement shows little. RPBE has no dispersion, so it binds large fragments too weakly, to the slab and to each other. A star marks what is adsorbed. Energies are electronic, with no zero-point energy unless they say so. PET-MAD ran with D3 dispersion. The slab is Mo66, with its lowest 30 atoms held, in a cell of 1.11 nm² by 25 Å, with a dipole correction. Its k-mesh is 2×2 shifted for structures and 3×3 for energies, which are extrapolated from a Gaussian smearing of 0.2 eV. Each energy had a search for lower electronic states. rev-vdW-DF2's also tested for a magnet, and the other methods have spin only where it found one. In a bond or a structure the slab's atoms are marked (s) and the layer's (l), and z is from the slab's highest atom under the layer alone. Atoms count as bonded within 1.22 times the sum of their covalent radii plus 0.1 Å, and hollows of different stacking aren't told apart. Wavenumbers are with the slab held still, so by the reduced mass the stretch of a bond to one of its atoms is too low, by up to about half where that atom is much the lighter. The layer is held still too, so the stretch of a heavy atom's bond to one of its light atoms can be several times too low. The layer's copies are spectators, and whatever the equation names is added to them. Every structure has that same count, which stay whole on the slab but are arranged anew, and its energy is taken against the layer alone, as its own search arranged it, which needn't be the lowest way. What is added can squeeze the spectators into the rest of a small cell, which can cost more than on a wide face at this coverage. Only a metal atom that is added, bare or in a complex, may bond to spectators, and not if one of its ligands is their like. Any other bond to one counts as another species, and so as another step. Whether such a layer would form, or last at a process's temperature, isn't tested here. Each reactant and product is at its lowest found, in a cell of its own with the whole layer. But MoO2Br2* was sought by landing the free molecule, so a lower form may lie behind a barrier. A path may pass through such a form, and the values still count from the given one.", "the_layer_alone_in_rev-vdW-DF2": {"copies_by_their_bonds": {"C to 4 Mo; O to 1 Mo": 4, "C to 3 Mo; O to 2 Mo": 2, "C to 2 Mo; O to 1 Mo": 1, "C to 2 Mo": 1}}, "search": "The learned potential PET-MAD began 18 scans and 40 guesses with the bonds half made, tried tops in 96 further arrangements of the spectators, and refined the lowest. DFT tried 3 of its lowest paths, and a lower one may exist. Moves between sites, of the spectators too, are taken to be faster than the step.", "known_errors": ["Against 15 barriers of small molecules on Ru, Rh, Ir and NiAl, derived from measurements (three are those of functionals that match molecular beams, one of them RPBE), the mean absolute error was 0.41 eV (46% of the mean size) in rev-vdW-DF2, 0.50 (55%) in r²SCAN+rVV10, 0.35 (39%) in optB88-vdW and 0.16 (18%) in RPBE. On average rev-vdW-DF2 put the 7 from the gas 0.56 eV (77%) too low, the 5 splittings on the surface 0.29 eV (31%) too low and the 3 recombinations 0.28 eV (22%) too high. In rev-vdW-DF2, 29 differences between them of over 0.2 eV (0.87 on average) were 58% off, and 86% had the right sign. So rev-vdW-DF2 missed our pass mark (0.2 eV and 25%, with differences under 50% off and 85% right in sign). RPBE met it. Trends between faces are barely tested. No measured case had a halogen, a precursor or a large ligand, or was on Mo or a silicide.", "In all 26 whole reactions that were checked against tabulated enthalpies (of metal halides, carbonyls and RuO₄), all four methods put the way from the gaseous precursor to the film too far uphill, by a mean 1.6 to 1.9 eV a molecule (47% to 57% of the mean size). Their spread doesn't show this error, and how it's shared among the steps is unknown.", "That check is of clean faces. Among spectators only two values were checked, water's binding among O on Ru and CO's barrier to burning among O on Rh (with 0.44 of a layer, against the measured 0.5), and the mean absolute error was 0.18 eV (20% of the mean size) in rev-vdW-DF2, 0.33 (37%) in r²SCAN+rVV10, 0.18 (21%) in optB88-vdW and 0.27 (30%) in RPBE. These are too few for a pass.", "A lower arrangement may exist. A fragment that is no step's reactant has seldom had such a start.", "Of 161 random states and tops on covered faces, a search twice as long from another seed found one lower by over 0.1 eV for 29 (18%), by 1.12 eV at most, and only a higher one for 25. It found one for 1 of the 2 that had none.", "In 14 random cases with no spin in the narrower cells, VASP's r²SCAN+rVV10 gave the saddles' heights over their two ends within 0.008 eV of this program's on average (1.0% of their mean size), and 0.04 eV at worst."], "outcome": "The top is a saddle that was converged on DFT's forces, with a negative curvature along its mode. DFT relaxations from its two sides gave the structures before and after it. Those could stop at 0.05 eV/Å, so either may be a shelf and no true minimum.", "top_above_the_reactants_eV": {"covered": {"rev-vdW-DF2": 0.57, "r²SCAN+rVV10": 0.48, "optB88-vdW": 0.65, "RPBE": 0.66, "range": "0.18 eV, 31% of their mean size (0.17 eV without RPBE)"}, "clean": {"rev-vdW-DF2": 0.21, "r²SCAN+rVV10": 0.19, "optB88-vdW": 0.22, "RPBE": 0.22}}, "top_above_the_free_molecule_eV": {"covered": {"rev-vdW-DF2": -3.96, "r²SCAN+rVV10": -4.39, "optB88-vdW": -4.01, "RPBE": -1.79, "range": "2.60 eV, 73% of their mean size (0.43 eV without RPBE)", "signs": "agree"}, "clean": {"rev-vdW-DF2": -6.25, "r²SCAN+rVV10": -6.97, "optB88-vdW": -6.16, "RPBE": -4.19}}, "rise_of_the_top_from_the_clean_face_eV": {"rev-vdW-DF2": 2.29, "r²SCAN+rVV10": 2.57, "optB88-vdW": 2.15, "RPBE": 2.4, "range": "0.42 eV, 18% of their mean size (0.42 eV without RPBE)", "signs": "agree"}, "entrance": "PET-MAD pressed the molecule through the layer onto the slab and lifted it off in several ways, and DFT relaxed only the highest point of the lowest one or two, with the height of its centre held and springs that keep its bonds from stretching far, which can raise it. A point whose layer then moved by over 0.8 Å is passed over, so the easiest way in may be lower. It lay 4.1 Å from the slab, and at -0.26 eV against the free molecule in rev-vdW-DF2. So no clear barrier over the gas was seen, but the potential may hide one further in.", "rates": {"about": "By transition-state theory, at kT/h over the highest in free energy of the top and the two sides, with no tunnelling, diffusion or count of equivalent paths. Where two fragments meet, a constant is per site, and is to be multiplied by both coverages. The adsorbate's atoms vibrate harmonically on a rigid slab, with imaginary modes and those under 50 cm⁻¹ raised to that, which understates the entropy of what is loosely bound. They leave out the layer's own vibrations and the entropy of its arrangements. The products apart have no energy here, so no rise to them is counted.", "°C": [200, 300, 400], "forward": {"rev-vdW-DF2_zero_point_change_to_the_top_eV": -0.02, "rev-vdW-DF2_prefactor_over_the_top_at_300_°C_per_s": "8.8e+12", "log10_rate_constant_per_s": {"rev-vdW-DF2": [7.0, 8.1, 8.9], "r²SCAN+rVV10": [8.1, 8.9, 9.6], "optB88-vdW": [6.2, 7.4, 8.3], "RPBE": [6.1, 7.3, 8.2], "range": [2.0, 1.6, 1.4], "range_without_RPBE": [1.9, 1.5, 1.3]}}, "from_the_gas": {"about": "Of an ideal gas that is trapped at every collision, and then either leaves or takes this step, on 15 sites a nm². It assumes a free way to where the path begins, which may be a ready hole in the layer, so the real chance may be orders of magnitude lower.", "collisions_per_site_and_s_at_10_Pa": [4800.0, 4300.0, 4000.0], "log10_chance_per_collision_if_the_way_in_is_free": {"rev-vdW-DF2": [0.0, 0.0, 0.0], "r²SCAN+rVV10": [0.0, 0.0, 0.0], "optB88-vdW": [0.0, 0.0, 0.0], "RPBE": [0.0, 0.0, 0.0], "range": [0.0, 0.0, 0.0], "range_without_RPBE": [0.0, 0.0, 0.0]}}}, "in_rev-vdW-DF2": {"apart": {"MoO2Br2*": "Mo to 5 Mo; Br to 1 Mo; Br to 2 Mo; O to 3 Mo; O to 2 Mo"}, "along_the_path": {"before": {"eV_against_the_top_on_the_structures_mesh": -0.26, "parting_Mo1–O5_Å": 2.03, "bonded": "Mo to 5 Mo; Br to 2 Mo; Br to 3 Mo; O to 3 Mo; O to 2 Mo"}, "top": {"eV_against_the_top_on_the_structures_mesh": 0.0, "parting_Mo1–O5_Å": 2.58, "bonded": "Mo to 6 Mo; Br to 2 Mo; Br to 3 Mo; O to 3 Mo; O to 2 Mo"}, "after": {"eV_against_the_top_on_the_structures_mesh": -0.17, "parting_Mo1–O5_Å": 3.25, "bonded": "Mo to 6 Mo; Br to 2 Mo; Br to 3 Mo; O to 3 Mo; O to 2 Mo"}}, "at_the_top": {"bonds_to_the_slab_Å": {"Mo1–Mo(s)": [2.56, 2.61, 2.67, 2.76, 3.18, 3.25], "Br2–Mo(s)": [2.67, 2.81], "Br3–Mo(s)": [2.74, 2.82, 2.87], "O4–Mo(s)": [2.05, 2.14, 2.18], "O5–Mo(s)": [1.92, 2.02]}, "own_bonds_Å": {"Mo1–Br2": 2.63, "Mo1–Br3": 2.73, "Mo1–O4": 2.02}, "bader_charge_e": -2.18, "bader_charges_e": {"Mo1": 0.76, "Br2": -0.41, "Br3": -0.46, "O4": -1.08, "O5": -0.99}, "work_function_eV": {"the_layer_alone": 5.71, "with_it": 5.6}, "wavenumbers_cm-1": "116i 71 83 102 104 129 140 173 192 220 317 376 459 522 553", "to_the_nearest_spectators_Å": ["O4–C(l) 3.06", "O4–O(l) 3.11", "Br2–O(l) 3.24"], "structure_Å": "Mo1 0.00 0.00 0.53; Br2 -2.00 -0.46 2.18; Br3 1.00 2.33 1.53; O4 1.87 -0.57 0.03; O5 0.13 -2.49 1.15; Mo(s) 0.85 -1.30 -1.75; Mo(s) -1.14 0.56 -1.76; Mo(s) -0.27 2.95 -0.82; Mo(s) 1.84 1.22 -0.98; Mo(s) -3.09 -0.02 -0.22; Mo(s) -1.41 -2.05 -0.07; Mo(s) 2.77 3.63 -0.25; Mo(s) 3.81 -0.73 -0.86; Mo(s) 0.75 -3.75 -0.17; C(l) 4.45 0.35 1.38; O(l) 4.25 -2.49 0.59; O(l) -3.03 2.11 0.49"}}, "doubts": ["Some of these results are doubtful; see the notes after them."], "notes_on_the_results": {"doubts": ["On PET-MAD 9 of 56 starts of MoO2Br2* broke up, so it may split where it reaches the slab, as most of those starts put it in a ready hole in the layer. Its state is only the lowest that stayed whole.", "In rev-vdW-DF2 1 of 5 starts of MoO2Br2* on the clean face didn't stay as they were. The lowest of those became MoO2Br* + Br*, 0.12 eV below the given state, which may be short-lived.", "On PET-MAD 83 of 112 starts of MoO2Br2* on the clean face broke up, so it may split as it lands. Its state is only the lowest that stayed whole."]}, "run_times": ["a search for a fragment's layers with the learned potential PET-MAD (110 atoms): 4,876 s on 16 vCPUs (AMD EPYC).", "anneals by molecular dynamics, and relaxations with a learned potential, and not DFT (82 atoms): 76 s on one shared H100.", "relaxations with a learned potential, and not DFT (82 atoms): 2 s on one shared H100.", "rev-vdW-DF2 relaxation of a slab in our DFT code, 5 runs (82 atoms): 141 to 368 s each on 16 vCPUs (AMD EPYC, Intel Xeon).", "rev-vdW-DF2 single point on a slab in our DFT code, with a search for lower electronic states, 3 runs (82 to 87 atoms): 53 to 463 s each on 16 vCPUs (AMD EPYC, Intel Xeon).", "a search for a fragment's poses with the learned potential PET-MAD (71 atoms): 907 s on 16 vCPUs (Intel Xeon).", "a search for a step's saddles with the learned potential PET-MAD, 2 runs (71 to 87 atoms): 445 to 1,574 s each on 16 vCPUs (AMD EPYC).", "a search for a fragment's poses among spectators with the learned potential PET-MAD (87 atoms): 1,015 s on 16 vCPUs (Intel Xeon).", "rev-vdW-DF2 search for a saddle and its ends in our DFT code, with the learned potential PET-MAD choosing the steps (87 atoms): 2,978 s on 16 vCPUs (AMD EPYC).", "r²SCAN+rVV10 single point on a slab in our DFT code, with a search for lower electronic states, 2 runs (82 to 87 atoms): 159 to 192 s each on 16 vCPUs (AMD EPYC).", "optB88-vdW single point on a slab in our DFT code, with a search for lower electronic states, 2 runs (82 to 87 atoms): 73 to 89 s each on 16 vCPUs (AMD EPYC).", "RPBE single point on a slab in our DFT code, with a search for lower electronic states, 2 runs (82 to 87 atoms): 74 to 149 s each on 16 vCPUs (AMD EPYC, Intel Xeon).", "rev-vdW-DF2 force constants of an adsorbate by finite differences in our DFT code (87 atoms): 685 s on 16 vCPUs (Intel Xeon)."]}